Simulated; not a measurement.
{"formula": "Li3PbMnO6", "space_group": "P1", "property": "refractive index and optical absorption", "method": {"name": "r²SCAN by independent particles, moved to HSE06's gap, without excitons, local fields, phonons or spin–orbit coupling", "program": "dft", "known_error": "We have no test on magnets, and in our tests on 54 other crystals with direct gaps over 1.2 eV, it missed the refractive index measured below the gap by 3% on average."}, "notes": ["In a magnet one shift for all transitions is crude, and those within an ion's own shell, which colour many such crystals, are missing. If p, d or f levels of Pb form a band edge, spin–orbit coupling mixes them, which can brighten a weak or forbidden transition, though not one that parity forbids.", "The onsets share the error of HSE06's gap. In our tests on 44 magnetic insulators of 3d metals, HSE06 missed the measured gap, mostly an edge of absorption, by 0.7 eV on average, and was usually too wide.", "The remaining notes are on the crystal's structure and ground state.", "r²SCAN can choose the wrong magnetic order, or give one to a crystal that really has none."], "caution": "The crystal's structure or ground state is in some doubt; see the notes after the results.", "structure": {"cell": {"a": 5.126, "b": 5.235, "c": 5.478, "alpha": 63.42, "beta": 62.98, "gamma": 70.02}, "sites": [["Li", "1a", 0, 0, 0], ["Li", "1a", 0.09, 0.2624, 0.4748], ["Li", "1a", 0.3582, 0.2844, 0.9654], ["Pb", "1a", 0.707, 0.7605, 0.7305], ["Mn", "1a", 0.3813, 0.667, 0.3994], ["O", "1a", 0.0596, 0.9711, 0.3374], ["O", "1a", 0.0929, 0.4377, 0.7373], ["O", "1a", 0.3173, 0.9038, 0.6447], ["O", "1a", 0.394, 0.4952, 0.1856], ["O", "1a", 0.635, 0.9168, 0.0608], ["O", "1a", 0.6516, 0.4561, 0.5538]], "relaxed_in": "r²SCAN", "starting_structure": "a calculated one from the Open Quantum Materials Database"}, "values": {"refractive_index_at_long_wavelengths": 2.49, "electronic_permittivity": 6.18, "refractive_index_at_589_nm": 2.43, "refractive_index_at_589_nm_by_polarisation": {"at 26° from b": 2.14, "at 22° from c": 2.49, "at 43° from a": 2.63}, "birefringence_at_long_wavelengths": 0.479, "birefringence_at_589_nm": 0.497, "abbe_number": null, "onset_of_direct_absorption_at_1_per_μm_eV": 1.63, "onset_above_band_gap_eV": 0.13, "onset_of_direct_absorption_at_10_per_μm_eV": 1.65, "direct_absorption_at_589_nm_per_μm": 10, "efficiency_of_an_ideal_solar_cell_0.5_μm_thick_by_direct_absorption_percent": 27.2}, "ground_state": {"method": "r²SCAN", "program": "dft", "energy_above_hull_meV_per_atom": 153, "magnetic_order": "antiferromagnetic", "kind_of_order_is_decided_in_this_method": false}, "notes_on_the_results": {"notes": ["Every transition is moved up by 0.79 eV, which makes the least direct gap 1.63 eV, as in HSE06. The band gap in HSE06 is 1.51 eV, and without phonons nothing is absorbed between the two.", "The transition across r²SCAN's least direct gap is weak: its Kane energy 2|p|²/m is 0.04 eV, as a mean over polarisations. No transition at that point up to 3.0 eV higher has a mean Kane energy of 1 eV. But absorption is strong just above that gap, so the transition across the least direct gap doesn't describe the edge.", "The polarisations' onsets lie close together: their spread, from where one reaches 1 per μm to where all do, is 0.03 eV.", "Up to 9 eV, the mean ε₂, smoothed by 0.1 eV, has peaks of 4.1 at 1.8 eV and 6.4 at 4.7 eV.", "Light of 589 nm lies above the direct gap, so the index there is the real part of a complex one, which we haven't tested and which can change fast with the wavelength. The mean index doesn't rise from 656 nm to 486, where it is 2.52 and 2.34, so it has no Abbe number.", "Sunlight (AM1.5G) offers 28.7 mA/cm² above the band gap of 1.51 eV, of which a film 500 nm thick on a mirror, with no reflection at its front, absorbs 24.5 by direct transitions. With only the radiative loss of a perfect absorber with that gap, a film's efficiency would be 27.2%.", "The remaining notes are on the crystal's structure and ground state.", "The crystal's relaxation began in space group C2 with 11 atoms in the primitive cell, and didn't keep that symmetry.", "Against the structure on which the magnetic orders were first compared, the lowest one's relaxation strains the crystal by up to 10.8% and shifts atoms by up to 1.30 Å.", "Without a U, the gap in r²SCAN of a compound with moments on an open d shell can be several times too narrow."]}, "run_times": {"this_property": ["HSE06 single point with band energies (22 atoms, 32 k-points, bands at 2 k-points, spin-polarised): 61 s on 16 vCPUs (Intel Xeon).", "r²SCAN single point with independent-particle optics (22 atoms, 168 k-points, 140 bands, k·p interpolation between the k-points, spin-polarised): 2.6 min on 16 vCPUs (Intel Xeon).", "r²SCAN single point with independent-particle optics (22 atoms, 168 k-points, 1 k-point for the optics, 38 empty bands, spin-polarised): 3.3 min on 16 vCPUs (Intel Xeon).", "Together these used 1.8 vCPU-hours."]}}